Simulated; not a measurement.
{"series": "CHCH(C)O*, on the clean faces of conductors", "what_changes": "the face", "about": "These values are gathered from the members' own records, and the series may have further members that aren't given here. A pair of members is compared in the methods that have both. The methods disagree on it if two put it in opposite orders, each by more than any stated margin, and it's otherwise too close to tell if one is within that margin. Signs are counted likewise. A percentage is null where the mean size is within the margin. Agreement between methods doesn't show that they're right.", "quantities": [{"quantity": "the energy of 3 CH4(g) + H2O(g) → CHCH(C)O* + 6 H2(g), in eV", "methods_and_checks": ["Plane-wave PAW DFT. rev-vdW-DF2 made the structures and vibrations, from starts that learned potentials proposed, and r²SCAN+rVV10, optB88-vdW and RPBE are single points on those structures. optB88-vdW is close kin to rev-vdW-DF2, so their agreement shows little, and RPBE has no dispersion, so it binds large fragments too weakly. A star marks what is adsorbed. Each fragment is alone in its cell on a clean face, where a film that grows is crowded and rough. Energies are electronic, with no zero-point energy unless they say so. Against 9 binding energies of H, O and small molecules on Ru, Rh and Ir, derived from measurements, the mean absolute error was 0.33 eV (29% of the mean size) in rev-vdW-DF2, 0.49 (43%) in r²SCAN+rVV10, 0.33 (29%) in optB88-vdW and 0.29 (25%) in RPBE. In rev-vdW-DF2, all of them were too strong. RPBE's error is mostly that of NH₃ and two alkanes, which it binds too weakly or not at all. In rev-vdW-DF2, 7 differences between them of over 0.2 eV (0.61 on average) were 25% off, and 100% had the right sign. So rev-vdW-DF2 missed our pass mark (0.2 eV and 25%, with differences under 50% off and 85% right in sign). Trends between faces are barely tested. No measured case had a halogen, a precursor or a large ligand, or was on Mo or a compound."], "members": [{"member": "Ir(211)", "rev-vdW-DF2": 3.49, "r²SCAN+rVV10": 3.66, "optB88-vdW": 3.62, "RPBE": 4.99}, {"member": "Mo(111)", "rev-vdW-DF2": 1.89, "r²SCAN+rVV10": 2.17, "optB88-vdW": 1.95, "RPBE": 3.41}, {"member": "Rh(211)", "rev-vdW-DF2": 3.8, "r²SCAN+rVV10": 4.08, "optB88-vdW": 3.87, "RPBE": 5.36}], "agreement": {"margin": 0.05, "all methods but RPBE": {"on_each_member's_sign": {"agree": 3, "disagree": 0}, "on_each_pair's_order": {"agree": 3, "disagree": 0}}, "all methods": {"on_each_member's_sign": {"agree": 3, "disagree": 0}, "on_each_pair's_order": {"agree": 3, "disagree": 0}}, "r²SCAN+rVV10 against rev-vdW-DF2": {"on_each_member's_sign": {"agree": 3, "disagree": 0}, "on_each_pair's_order": {"agree": 3, "disagree": 0}, "mean_difference": 0.243, "mean_absolute_difference_as_percent_of_the_mean_size": 8.0, "mean_absolute_difference_in_changes_between_members_as_percent_of_their_mean_size": 5.8}, "optB88-vdW against rev-vdW-DF2": {"on_each_member's_sign": {"agree": 3, "disagree": 0}, "on_each_pair's_order": {"agree": 3, "disagree": 0}, "mean_difference": 0.0867, "mean_absolute_difference_as_percent_of_the_mean_size": 2.8, "mean_absolute_difference_in_changes_between_members_as_percent_of_their_mean_size": 3.7}, "RPBE against rev-vdW-DF2": {"on_each_member's_sign": {"agree": 3, "disagree": 0}, "on_each_pair's_order": {"agree": 3, "disagree": 0}, "mean_difference": 1.53, "mean_absolute_difference_as_percent_of_the_mean_size": 49.9, "mean_absolute_difference_in_changes_between_members_as_percent_of_their_mean_size": 3.1}}}]}